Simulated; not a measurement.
{"formula": "Rb3La2NpSe6", "space_group": "C2/m", "property": "band gap", "method": {"name": "HSE06, without phonons or spin–orbit coupling", "program": "dft", "known_error": "We have no test on such magnets, and in our tests on four magnetic dioxides of actinides HSE06 missed the measured gap by 0.3 eV on average."}, "notes": ["The least direct gap is taken within one spin.", "Spin–orbit coupling, which is left out, splits a partly filled f shell, and may change this gap markedly.", "Coordinates of k are in the reciprocal axes of the conventional cell.", "The remaining notes are on the crystal's structure and ground state.", "A partly filled 5f shell has several states in r²SCAN, and a calculation can end in one that is up to 0.1 eV per atom above the lowest, with another gap and another ranking of the magnetic orders.", "The ground state's moments on neptunium are the spins alone, without the orbital moments that spin–orbit coupling brings. The real moments on neptunium, and their order, may be quite different, or they may vanish.", "r²SCAN puts the filled 5f levels of neptunium too high and the empty ones too low, so the real gap may be much wider than r²SCAN's.", "r²SCAN+rVV10 can choose the wrong magnetic order, or give one to a crystal that really has none."], "caution": "The crystal's structure or ground state is in some doubt; see the notes after the results.", "structure": {"cell": {"a": 7.631, "b": 13.218, "c": 8.275, "beta": 107.91}, "sites": [["Rb", "2a", 0, 0, 0], ["Rb", "4g", 0, 0.3322, 0], ["La", "4h", 0, 0.1666, 0.5], ["Np", "2d", 0, 0.5, 0.5], ["Se", "4i", 0.2398, 0, 0.7037], ["Se", "8j", 0.2319, 0.3359, 0.7034]], "relaxed_in": "r²SCAN+rVV10", "starting_structure": "a calculated one from the Alexandria database"}, "values": {"band_gap_eV": 2.08, "gap_type": "indirect", "valence_top_at": "Γ", "conduction_bottom_at": "zone-boundary point k = (0, 1, 0)", "least_direct_gap_eV": 2.33, "least_direct_gap_at": "zone-boundary point k = (0.5, 0.5, −0.5)", "band_gap_with_spin_orbit_eV": null}, "ground_state": {"method": "r²SCAN+rVV10", "program": "dft", "energy_above_hull_meV_per_atom": 0, "band_gap_eV": 1.29, "band_gap_with_spin_orbit_eV": 1.07, "magnetic_order": "ferromagnetic", "kind_of_order_is_decided_in_this_method": false}, "notes_on_the_results": {"notes": ["Both edges belong to the majority spin.", "HSE06 with spin–orbit coupling isn't set up here for magnets. The change that the coupling makes in r²SCAN+rVV10 would leave a gap of 1.85 eV, but what it does to this partly filled shell there needn't hold in HSE06.", "The remaining notes are on the crystal's structure and ground state.", "The magnetic order is undecided, since the lowest states are too close to rank with confidence. The spins lie 7.6 Å or more apart and hardly couple, so they would be paramagnetic at all but the lowest temperatures.", "The gap depends on the order: in r²SCAN+rVV10 and on the same k-points, another state, with opposed spins and no net moment, has a gap that is 0.07 eV wider.", "A run with spin–orbit coupling can settle in several states, so it was started both afresh and from the saved density of a run without the coupling. The start from the density gives the values with the coupling, since it ended 5 meV per Np atom below the fresh start, which had a gap of 0.95 eV. These starts can't rule out a still lower state. Each run that read the density was on the DFT code, and its time includes a repeat of the run that saved it."]}, "run_times": {"this_property": ["HSE06 single point with band energies, 2 runs (12 atoms, 3×3×3 k-mesh, bands at 6 k-points, spin-polarised): 7.4 to 9.7 min each on 16 vCPUs (Intel Xeon).", "PBEsol+U single point, 2 runs (12 atoms, 8 k-points, spin-polarised): 14 s to 2.8 min each on 4 vCPUs (Intel Xeon).", "PBEsol+U search for the lowest filling of the orbitals (12 atoms, 8 k-points, spin-polarised, light settings): 2.5 min on 4 vCPUs (Intel Xeon).", "Together these used 4.9 vCPU-hours."]}}